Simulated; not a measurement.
{"step": "MoOBr* → MoO* + Br*", "face": "β-Mo₂N(001)", "about": "Part of a network of reactions for the thermal atomic layer deposition of Mo2N on itself. The slab was cut from the crystal at rev-vdW-DF2's lattice (a = 4.244, c = 7.987 Å), and is 10.3 Å thick, with its lowest 67% of atoms held and Mo and N outermost. In rev-vdW-DF2 it had the lowest surface energy of 12 endings with the film's own formula, of 8 low-index faces that aren't polar, each in its smallest cell. In rev-vdW-DF2's tests of this slab with Cl, CO and an adatom, a finer k-mesh than the energies' moved an energy of adsorption by up to 0.03 eV (1.3%), a wider cell (where the site was the same) by 0.01 eV (0.4%), and more held layers by 0.01 eV (0.6%), where the percentages are of those energies' mean size. In rev-vdW-DF2 3.5% of the bulk crystal's phonon modes are imaginary, down to 125i cm⁻¹, so it may distort, though this slab didn't. By that functional's static energies this ending would take up more N wherever the film is stable, so a lone fragment here binds to a face that would probably be partly covered. Vibrations are taken on a rigid slab, so by the reduced mass the stretch of a bond to one of its N, other than H's, can be a quarter or more too low. The film is taken to be this form of the crystal, though it may grow in another, or be amorphous.", "method": "Plane-wave PAW DFT in our DFT code. rev-vdW-DF2 made the structures and vibrations, from starts that learned potentials proposed, and r²SCAN+rVV10, optB88-vdW and RPBE are single points on those structures. optB88-vdW is close kin to rev-vdW-DF2, so their agreement shows little, and RPBE has no dispersion, so it binds large fragments too weakly. A star marks what is adsorbed. Each fragment is alone in its cell on a clean face, where a film that grows is crowded and rough. Energies are electronic, with no zero-point energy unless they say so. The slab is Mo72N36, with its lowest 72 atoms held, in a cell of 1.08 nm² by 25 Å, with a dipole correction. Its k-mesh is 2×2 shifted for structures and 3×3 shifted for energies, which are extrapolated from a Gaussian smearing of 0.2 eV. Each energy had a search for lower electronic states. rev-vdW-DF2's also tested for a magnet, and the other methods have spin only where it found one. Wavenumbers are with the slab held still, so by the reduced mass the stretch of a bond to one of its atoms is too low, by up to about half where that atom is much the lighter. Reactants and products are each at their lowest found, and apart, from runs that aren't among those timed here. Atoms count as bonded within 1.22 times the sum of their covalent radii plus 0.1 Å, and hollows of different stacking aren't told apart.", "search": "The learned potential PET-MAD began 18 scans and 40 guesses with the bonds half made, and refined the lowest, which it also tried at 24 other places. Another learned potential climbed from 32 copies of the lowest tops. DFT tried 4 of the lowest paths, and a lower one may exist. Moves between sites and conformers are taken to be faster than the step. One calculator jumped between all these structures, which is the likely cause of any warning on its trajectory's energy.", "known_errors": ["Against 15 barriers of small molecules on Ru, Rh, Ir and NiAl, derived from measurements (three are those of functionals that match molecular beams, one of them RPBE), the mean absolute error was 0.41 eV (46% of the mean size) in rev-vdW-DF2, 0.50 (55%) in r²SCAN+rVV10, 0.35 (39%) in optB88-vdW and 0.16 (18%) in RPBE. On average rev-vdW-DF2 put the 7 from the gas 0.56 eV (77%) too low, the 5 splittings on the surface 0.29 eV (31%) too low and the 3 recombinations 0.28 eV (22%) too high. In rev-vdW-DF2, 29 differences between them of over 0.2 eV (0.87 on average) were 58% off, and 86% had the right sign. So rev-vdW-DF2 missed our pass mark (0.2 eV and 25%, with differences under 50% off and 85% right in sign). RPBE met it. Trends between faces are barely tested. No measured case had a halogen, a precursor or a large ligand, or was on Mo or a silicide.", "In all 26 whole reactions that were checked against tabulated enthalpies (of metal halides, carbonyls and RuO₄), all four methods put the way from the gaseous precursor to the film too far uphill, by a mean 1.6 to 1.9 eV a molecule (47% to 57% of the mean size). Their spread doesn't show this error, and how it's shared among the steps is unknown.", "A random 162 steps were searched again on PET-MAD alone, about three times as hard and from another seed. In rev-vdW-DF2 its top was over 0.1 eV lower (about 14% of a typical barrier) in 24, and that much higher in 11. Only 10 of the lower ones were converged saddles that lead to the products, and those were at most 0.5 eV lower.", "As a test of the program alone, VASP made r²SCAN+rVV10 single points on the same structures for 1099 steps of smaller fragments without spin. Its barriers differed from our DFT code's by a mean 0.004 eV (0.6% of their mean size), and by at most 0.03."], "outcome": "The top is a saddle that was converged on DFT's forces, with a negative curvature along its mode. DFT relaxations from its two sides gave the structures before and after it. Those could stop at 0.05 eV/Å, so either may be a shelf and no true minimum.", "top_above_the_reactants_eV": {"rev-vdW-DF2": 0.74, "r²SCAN+rVV10": 0.83, "optB88-vdW": 0.73, "RPBE": 0.84, "range": "0.11 eV, 14% of their mean size (0.10 eV without RPBE)"}, "reaction_energy_eV": {"rev-vdW-DF2": 0.67, "r²SCAN+rVV10": 0.8, "optB88-vdW": 0.68, "RPBE": 0.84, "range": "0.17 eV, 23% of their mean size (0.13 eV without RPBE)", "signs": "agree"}, "rates": {"about": "By transition-state theory, at kT/h over the highest in free energy of the top and the two sides, with no tunnelling, diffusion or count of equivalent paths. Where two fragments meet, a constant is per site, and is to be multiplied by both coverages. The adsorbate's atoms vibrate harmonically on a rigid slab, with imaginary modes and those under 50 cm⁻¹ raised to that, which understates the entropy of what is loosely bound.", "°C": [200, 300, 400], "forward": {"rev-vdW-DF2_zero_point_change_to_the_top_eV": -0.02, "rev-vdW-DF2_prefactor_over_the_top_at_300_°C_per_s": "5.5e+12", "log10_rate_constant_per_s": {"rev-vdW-DF2": [5.0, 6.4, 7.3], "r²SCAN+rVV10": [4.0, 5.6, 6.6], "optB88-vdW": [5.1, 6.5, 7.4], "RPBE": [3.9, 5.5, 6.6], "range": [1.2, 1.0, 0.8], "range_without_RPBE": [1.1, 0.9, 0.8]}}, "backward": {"rev-vdW-DF2_zero_point_change_to_the_top_eV": 0.0, "rev-vdW-DF2_prefactor_over_the_top_at_300_°C_per_s": "1.4e+12", "log10_rate_constant_per_s": {"rev-vdW-DF2": [11.4, 11.6, 11.7], "r²SCAN+rVV10": [11.8, 11.9, 11.9], "optB88-vdW": [11.6, 11.7, 11.8], "RPBE": [12.2, 12.2, 12.2], "range": [0.8, 0.6, 0.5], "range_without_RPBE": [0.4, 0.3, 0.2]}}}, "in_rev-vdW-DF2": {"apart": {"MoOBr*": "Mo to 4 Mo; Br to 1 Mo; O to 1 Mo", "MoO*": "Mo to 4 Mo; O to 1 Mo", "Br*": "Br to 4 Mo"}, "along_the_path": {"before": {"eV_against_the_top_on_the_structures_mesh": -0.74, "parting_Mo1–Br2_Å": 2.53, "bonded": "Mo to 4 Mo; Br to 1 Mo; O to 1 Mo"}, "top": {"eV_against_the_top_on_the_structures_mesh": 0.0, "parting_Mo1–Br2_Å": 3.71, "bonded": "Mo to 4 Mo; Br to 2 Mo; O to 1 Mo"}, "after": {"eV_against_the_top_on_the_structures_mesh": -0.01, "parting_Mo1–Br2_Å": 3.99, "bonded": "Mo to 4 Mo; Br to 3 Mo; O to 1 Mo"}}, "at_the_top": {"bonds_to_the_slab_Å": {"Mo1–Mo(s)": [2.6, 2.62, 2.73, 2.81], "Br2–Mo(s)": [2.67, 2.86], "O3–Mo(s)": [2.03]}, "own_bonds_Å": {"Mo1–O3": 1.81}, "bader_charge_e": -0.91, "bader_charges_e": {"Mo1": 0.57, "Br2": -0.55, "O3": -0.93}, "work_function_eV": {"clean": 4.15, "with_it": 4.23}, "d_band_centre_of_the_bonded_atoms_when_clean_eV": -0.31, "largest_move_of_a_slab_atom_Å": 0.15, "wavenumbers_cm-1": "3 46 100 125 140 162 251 400 710", "structure_Å": "Mo1 0.00 0.00 1.48; Br2 2.46 2.74 1.87; O3 -1.25 -1.28 1.76; Mo(s) 1.54 1.51 -0.31; Mo(s) -1.48 -1.51 -0.24; Mo(s) -1.39 1.39 -0.21; Mo(s) 1.43 -1.41 -0.21; Mo(s) 1.60 4.45 -0.25"}}, "doubts": ["Some of these results are doubtful; see the notes after them."], "notes_on_the_results": {"doubts": ["On a rigid slab the saddle has no imaginary mode, so its lowest one is left out of the rates."]}, "run_times": ["a search for a fragment's poses with the learned potential PET-MAD (111 atoms): 1,106 s on 16 vCPUs (Intel Xeon).", "a search for a step's saddles with the learned potential PET-MAD (111 atoms): 1,457 s on 16 vCPUs (AMD EPYC).", "rev-vdW-DF2 search for a saddle and its ends in our DFT code, with the learned potential PET-MAD choosing the steps, 2 runs (111 atoms): 1,093 to 3,583 s each on 16 vCPUs (Intel Xeon).", "rev-vdW-DF2 relaxation of a slab in our DFT code (108 atoms): 56 s on 16 vCPUs (AMD EPYC).", "rev-vdW-DF2 single point on a slab in our DFT code, with a search for lower electronic states, 3 runs (108 to 111 atoms): 35 to 1,365 s each on 16 vCPUs (AMD EPYC, Intel Xeon).", "r²SCAN+rVV10 single point on a slab in our DFT code, with a search for lower electronic states, 2 runs (108 to 111 atoms): 301 to 332 s each on 16 vCPUs (Intel Xeon).", "optB88-vdW single point on a slab in our DFT code, with a search for lower electronic states, 2 runs (108 to 111 atoms): 91 to 247 s each on 16 vCPUs (Intel Xeon).", "RPBE single point on a slab in our DFT code, with a search for lower electronic states, 2 runs (108 to 111 atoms): 180 to 217 s each on 16 vCPUs (Intel Xeon).", "searches for saddles and their ends with a learned potential, and not DFT (111 atoms): 12 s on one shared H100.", "rev-vdW-DF2 force constants of an adsorbate by finite differences in our DFT code (111 atoms): 1,033 s on 16 vCPUs (Intel Xeon)."]}